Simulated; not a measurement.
{"formula": "LaAuO3", "space_group": "P2_1/m", "property": "lattice thermal conductivity", "of": {"temperature_K": 300}, "method": {"name": "the phonons' Boltzmann equation with three-phonon, four-phonon and isotope scattering, and wave-like tunnelling between branches, on forces from r²SCAN", "program": "The DFT code, phono3py 4.13 and FourPhonon 1.3, with our own scripts for the force constants", "known_error": "In our test of r²SCAN near 300 K on 44 crystals that are bonded in three dimensions, it lay typically 13% above single crystals' measured values and 50% above polycrystals', and one in ten was off by a factor of 2."}, "notes": ["The conductivity is a mean over directions, for the perfect lattice as it is at 0 K, whether or not that survives to this temperature.", "The force constants were fitted to the forces in 142 randomly displaced supercells, with Born charges found by perturbation theory with r²SCAN.", "The strongest bonds set the cubic forces' share, which says little of a loosely held atom.", "The carriers' medians are weighted by the heat that each mode carries, and that of the free path needn't be the product of the other two. These medians follow whichever modes still carry the heat, so more scattering can raise them.", "Branches are counted from the lowest at each wavevector.", "The phonons' mesh has 1,053 wavevectors, and a listed mode's share of the heat is that of all its equivalent wavevectors together. The modes nearest Γ also stand for the longer waves that the mesh misses, so their shares, and those of the lowest frequencies, depend on the mesh.", "Tunnelling between branches is in the conductivity, and is left out of the shares of the heat and of the medians.", "The grains' walls are taken to scatter every phonon. The values by axis within one grain include tunnelling.", "The crystal is taken as perfectly ordered, and any mixing of its elements on one kind of site, as in a solid solution, would usually lower the conductivity, and greatly if their masses differ widely.", "Wavevectors q are in the reciprocal axes of the conventional cell.", "The values leave out spin–orbit coupling.", "The remaining notes are on the crystal's structure and ground state.", "In our tests on compounds of Rh, Ir, Pd, Pt or Au with oxygen or a halogen, the gap in r²SCAN was typically 30 to 50% narrower than HSE06's, which may itself be too wide."], "caution": "The crystal's structure or ground state is in some doubt; see the notes after the results.", "structure": {"cell": {"a": 3.97, "b": 6.596, "c": 6.485, "beta": 111.81}, "sites": [["La", "2e", 0.2997, 0.25, 0.5899], ["Au", "2a", 0, 0, 0], ["O", "2e", 0.709, 0.25, -0.0037], ["O", "4f", 0.1437, 0.5271, 0.3287]], "relaxed_in": "r²SCAN", "starting_structure": "a calculated one from the Alexandria database"}, "values": {"conductivity_W_per_m_K": 11, "conductivity_by_axis_W_per_m_K": {"a": 8.0, "b": 14, "c": 10}, "principal_conductivities_W_per_m_K": [8.0, 11, 14], "isotopically_pure_conductivity_W_per_m_K": 11, "conductivity_in_100_nm_grains_W_per_m_K": 6.3, "conductivity_by_axis_within_one_100_nm_grain_W_per_m_K": {"a": 4.3, "b": 8.4, "c": 5.9}, "frequency_below_which_heat_is_carried_in_100_nm_grains_cm-1": {"50%": 71, "90%": 178}, "percent_of_heat_by_the_lowest_three_branches_in_100_nm_grains": 59, "lattice_thermal_diffusivity_mm2_per_s": 5.1, "isochoric_heat_capacity_MJ_per_m3_K": 2.12, "heat_carriers": {"median_free_path_nm": 58, "median_speed_km_per_s": 2.1, "median_lifetime_ps": 25, "percent_of_heat_capacity_that_carries_half_the_heat": 1.7}, "frequency_below_which_heat_is_carried_cm-1": {"50%": 49, "90%": 144}, "percent_of_heat_by_frequency_cm-1": {"0 to 50": 51, "50 to 100": 29, "100 to 150": 10, "150 to 200": 4, "200 to 250": 0, "250 to 300": 0, "over 300": 5}, "percent_of_heat_by_branch": {"1": 26, "2": 25, "3": 24, "4": 5, "5": 4, "6": 1, "7 to 30": 15}, "modes_that_carry_the_most_heat": [{"branch": 3, "at": "q = (0, 1/9, 0)", "equivalent_wavevectors": 2, "frequency_cm-1": 25, "speed_km_per_s": 4.4, "lifetime_ps": 160, "percent_of_heat": 2.4}, {"branch": 1, "at": "q = (0, 0, 1/9)", "equivalent_wavevectors": 2, "frequency_cm-1": 12, "speed_km_per_s": 2.1, "lifetime_ps": 470, "percent_of_heat": 1.9}, {"branch": 3, "at": "q = (0, 1/9, 1/9)", "equivalent_wavevectors": 4, "frequency_cm-1": 39, "speed_km_per_s": 4.6, "lifetime_ps": 58, "percent_of_heat": 1.7}, {"branch": 3, "at": "q = (1/13, 1/9, −1/13)", "equivalent_wavevectors": 4, "frequency_cm-1": 34, "speed_km_per_s": 3.9, "lifetime_ps": 71, "percent_of_heat": 1.6}, {"branch": 1, "at": "q = (1/13, 0, −1/13)", "equivalent_wavevectors": 2, "frequency_cm-1": 13, "speed_km_per_s": 1.9, "lifetime_ps": 450, "percent_of_heat": 1.5}, {"branch": 2, "at": "q = (1/13, 0, −1/13)", "equivalent_wavevectors": 2, "frequency_cm-1": 13, "speed_km_per_s": 2.0, "lifetime_ps": 370, "percent_of_heat": 1.4}, {"branch": 3, "at": "q = (1/13, 1/9, 4/117)", "equivalent_wavevectors": 4, "frequency_cm-1": 43, "speed_km_per_s": 4.2, "lifetime_ps": 51, "percent_of_heat": 1.3}, {"branch": 1, "at": "q = (1/13, 1/9, −1/13)", "equivalent_wavevectors": 4, "frequency_cm-1": 17, "speed_km_per_s": 2.2, "lifetime_ps": 190, "percent_of_heat": 1.3}], "heat_capacity_weighted_anharmonic_linewidth_percent_of_frequency": 1.7, "cubic_forces_at_classical_thermal_displacements_percent_of_harmonic": 16, "four_phonon_percent_of_heat_carrying_phonons_scattering": 3, "tunnelling_percent_of_conductivity": 2}, "ground_state": {"method": "r²SCAN", "program": "dft", "energy_above_hull_meV_per_atom": 26, "magnetic_order": "none"}, "notes_on_the_results": {"notes": ["The direction of the lowest principal value lies 5° from a.", "The conductivity would be 4% higher without four-phonon scattering, and 1% lower in the relaxation-time approximation.", "Our own correction for the longest sound waves, which phono3py's mesh samples poorly, gives 11% of the conductivity.", "By the fitted force constants, the lowest optical mode at Γ is 101 cm⁻¹, with 71% of its kinetic energy on Au and 27% on La; and the lowest mode of the waves that double the cell, at q = (1/2, 0, 1/2), is 51 cm⁻¹, with 54% of its kinetic energy on Au and 36% on La. A mode can be low because its atoms are heavy, so these shares needn't show which atom is held most loosely.", "A separate calculation of its harmonic spectrum, by frozen waves, found no imaginary mode at its own wavevectors.", "The remaining notes are on the crystal's structure and ground state.", "The crystal's relaxation moved far from the starting structure.", "The crystal lies 26 meV per atom above another structure of this formula, a measured one (COD 1510212) in space group Pbcm."]}, "run_times": {"this_property": ["Drawing of randomly displaced supercells: 2 s on 4 vCPUs (AMD EPYC).", "r²SCAN single point, 120 runs: from 7 s (30 atoms, 4 k-points) to 50 s (50 atoms, 6 k-points) on 4 vCPUs, summing to 45 min.", "r²SCAN single point, 26 runs (50 atoms): from 7 s (2×2×2 k-mesh) to 27 s (10 k-points) on 16 vCPUs, summing to 6.4 min.", "r²SCAN DFPT permittivity and Born charges with their ground state (10 atoms, 108 k-points, further k-points of its own for the field's response): 14 s on 16 vCPUs (Intel Xeon).", "phono3py and FourPhonon, phonon Boltzmann transport with three-phonon scattering and randomly sampled four-phonon processes, after a fit of force constants to given forces (10 atoms, 1,053 three-phonon q-points): 7.1 min on 16 vCPUs (AMD EPYC).", "Together these used 6.7 vCPU-hours."]}}